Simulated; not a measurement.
{"formula": "Ti2Co", "space_group": "Fd-3m", "property": "phonon spectrum", "method": {"name": "harmonic phonons by finite displacements in r²SCAN", "program": "Our DFT code for the forces and phonopy 4.13 for the interpolation, with our own scripts for the force constants and sums", "known_error": "In our tests of r²SCAN, 11 of 136 crystals with a measured structure had an imaginary mode, and in 7 crystals whose lowest mode was at 20i to 73i cm⁻¹, VASP's lay within 9 cm⁻¹ of it."}, "notes": ["The force constants are from frozen waves at 3 distinct wavevectors, on a superlattice that is at least 15 Å across.", "The electrons are smeared by 0.15 eV, which weakens any anomaly that comes from the Fermi surface.", "The zone's boundary is listed only where a wave doubles the cell.", "The k-points can move a metal's low modes far: in our tests a denser mesh raised one by half in one metal, and made a large imaginary one real in another.", "The spectrum is that of this magnetic state, and weak moments that the real metal lacks could hide an instability.", "The dispersion's lines are in the reciprocal axes of the conventional cell, and run from Γ up to the wave that doubles the primitive cell. A point with * is interpolated, which is least sure for the lowest branches, and can make a real mode imaginary.", "A negative frequency is an imaginary one.", "The remaining notes are on the crystal's structure and ground state.", "r²SCAN puts the magnetic metals Cr, Fe and Co too low in energy beside many of their compounds, so one that has been made can seem unstable, most of all where that element is among its competing phases."], "caution": "Some of these results are doubtful; see the notes after them.", "values": {"has_imaginary_modes": true, "most_imaginary_frequency_cm-1": -57, "most_imaginary_at": "Γ", "highest_frequency_cm-1": 308, "optical_frequencies_at_gamma_cm-1": [-57, 20, 20, 20, 69, 69, 83, 83, 83, 120, 120, 120, 130, 130, 130, 146, 146, 146, 151, 151, 151, 152, 154, 154, 155, 155, 155, 155, 155, 160, 160, 160, 165, 165, 165, 196, 196, 196, 199, 199, 219, 219, 219, 236, 236, 236, 236, 242, 242, 242, 243, 243, 243, 258, 258, 258, 258, 270, 270, 270, 275, 276, 276, 276, 286, 286, 302, 302, 302], "frequencies_at_zone_boundary_cm-1": {"L": [-57, 20, 20, 60, 60, 64, 64, 74, 88, 116, 118, 127, 127, 130, 130, 132, 133, 142, 142, 144, 144, 144, 149, 149, 151, 151, 152, 152, 153, 157, 158, 158, 159, 165, 165, 167, 167, 168, 182, 187, 187, 190, 190, 200, 202, 202, 225, 225, 226, 232, 236, 236, 241, 241, 243, 244, 249, 250, 250, 255, 271, 272, 273, 273, 286, 289, 289, 290, 290, 302, 302, 308], "X": [-21, -21, 49, 49, 77, 77, 84, 84, 104, 104, 105, 105, 122, 122, 133, 133, 135, 135, 141, 141, 142, 142, 146, 146, 150, 150, 151, 151, 154, 154, 169, 169, 176, 176, 176, 176, 179, 179, 180, 180, 182, 182, 193, 193, 202, 202, 216, 216, 218, 218, 234, 234, 235, 235, 243, 243, 252, 252, 253, 253, 260, 260, 278, 278, 279, 279, 299, 299, 302, 302, 305, 305]}, "dispersion_cm-1": {"(ζ, 0, 0)": {"ζ = 0": [-57, 0, 0, 0, 20, 20, 20, 69, 69, 83, 83, 83, 120, 120, 120, 130, 130, 130, 146, 146, 146, 151, 151, 151, 152, 154, 154, 155, 155, 155, 155, 155, 160, 160, 160, 165, 165, 165, 196, 196, 196, 199, 199, 219, 219, 219, 236, 236, 236, 236, 242, 242, 242, 243, 243, 243, 258, 258, 258, 258, 270, 270, 270, 275, 276, 276, 276, 286, 286, 302, 302, 302], "ζ = 1/2*": [-54, 35, 35, 35, 48, 48, 74, 81, 86, 86, 101, 101, 122, 122, 131, 131, 135, 136, 136, 137, 141, 141, 145, 146, 148, 152, 154, 156, 156, 158, 158, 161, 166, 167, 167, 168, 168, 170, 184, 186, 186, 196, 197, 210, 210, 224, 231, 233, 235, 235, 237, 237, 240, 242, 242, 244, 246, 247, 247, 252, 259, 270, 275, 277, 277, 283, 292, 292, 293, 302, 303, 303], "ζ = 1": [-21, -21, 49, 49, 77, 77, 84, 84, 104, 104, 105, 105, 122, 122, 133, 133, 135, 135, 141, 141, 142, 142, 146, 146, 150, 150, 151, 151, 154, 154, 169, 169, 176, 176, 176, 176, 179, 179, 180, 180, 182, 182, 193, 193, 202, 202, 216, 216, 218, 218, 234, 234, 235, 235, 243, 243, 252, 252, 253, 253, 260, 260, 278, 278, 279, 279, 299, 299, 302, 302, 305, 305]}, "(ζ, ζ, 0)": {"ζ = 0": [-57, 0, 0, 0, 20, 20, 20, 69, 69, 83, 83, 83, 120, 120, 120, 130, 130, 130, 146, 146, 146, 151, 151, 151, 152, 154, 154, 155, 155, 155, 155, 155, 160, 160, 160, 165, 165, 165, 196, 196, 196, 199, 199, 219, 219, 219, 236, 236, 236, 236, 242, 242, 242, 243, 243, 243, 258, 258, 258, 258, 270, 270, 270, 275, 276, 276, 276, 286, 286, 302, 302, 302], "ζ = 1/2*": [-53, 29, 45, 47, 56, 63, 68, 89, 93, 101, 109, 110, 122, 126, 126, 128, 138, 139, 141, 142, 143, 147, 148, 149, 149, 151, 154, 154, 154, 158, 159, 160, 167, 167, 167, 170, 170, 175, 176, 181, 186, 191, 195, 201, 209, 218, 223, 225, 226, 233, 233, 236, 236, 237, 239, 241, 246, 248, 250, 253, 258, 274, 277, 278, 286, 288, 291, 294, 297, 297, 304, 304], "ζ = 1": [-21, -21, 49, 49, 77, 77, 84, 84, 104, 104, 105, 105, 122, 122, 133, 133, 135, 135, 141, 141, 142, 142, 146, 146, 150, 150, 151, 151, 154, 154, 169, 169, 176, 176, 176, 176, 179, 179, 180, 180, 182, 182, 193, 193, 202, 202, 216, 216, 218, 218, 234, 234, 235, 235, 243, 243, 252, 252, 253, 253, 260, 260, 278, 278, 279, 279, 299, 299, 302, 302, 305, 305]}, "(ζ, ζ, ζ)": {"ζ = 0": [-57, 0, 0, 0, 20, 20, 20, 69, 69, 83, 83, 83, 120, 120, 120, 130, 130, 130, 146, 146, 146, 151, 151, 151, 152, 154, 154, 155, 155, 155, 155, 155, 160, 160, 160, 165, 165, 165, 196, 196, 196, 199, 199, 219, 219, 219, 236, 236, 236, 236, 242, 242, 242, 243, 243, 243, 258, 258, 258, 258, 270, 270, 270, 275, 276, 276, 276, 286, 286, 302, 302, 302], "ζ = 5/24*": [-57, 22, 22, 31, 31, 43, 66, 70, 70, 84, 96, 96, 119, 127, 127, 134, 135, 135, 141, 144, 144, 144, 146, 146, 146, 152, 152, 154, 154, 156, 156, 156, 161, 161, 167, 167, 167, 169, 185, 192, 192, 198, 198, 217, 217, 220, 233, 234, 234, 235, 238, 238, 243, 243, 243, 244, 248, 249, 249, 261, 268, 269, 269, 274, 278, 284, 284, 290, 290, 301, 301, 305], "ζ = 1/4*": [-57, 22, 22, 37, 37, 49, 70, 70, 78, 85, 102, 102, 119, 129, 129, 133, 137, 137, 139, 143, 143, 144, 145, 146, 146, 152, 152, 154, 154, 156, 156, 156, 162, 162, 167, 167, 167, 172, 181, 191, 191, 197, 197, 216, 216, 219, 231, 233, 233, 235, 237, 237, 242, 242, 243, 245, 246, 248, 248, 261, 269, 270, 270, 274, 279, 285, 285, 291, 291, 300, 300, 306], "ζ = 1/2": [-57, 20, 20, 60, 60, 64, 64, 74, 88, 116, 118, 127, 127, 130, 130, 132, 133, 142, 142, 144, 144, 144, 149, 149, 151, 151, 152, 152, 153, 157, 158, 158, 159, 165, 165, 167, 167, 168, 182, 187, 187, 190, 190, 200, 202, 202, 225, 225, 226, 232, 236, 236, 241, 241, 243, 244, 249, 250, 250, 255, 271, 272, 273, 273, 286, 289, 289, 290, 290, 302, 302, 308]}}, "density_of_states": {"bin_width_cm-1": 20, "percent_of_modes": [0, 2, 3, 4, 3, 4, 8, 17, 12, 7, 4, 11, 9, 5, 8, 3], "percent_imaginary": 1.4}, "mean_frequency_cm-1": null, "zero_point_energy_meV_per_atom": null, "vibrational_entropy_J_per_K_mol_atoms": null, "isochoric_heat_capacity_J_per_K_mol_atoms": null}, "structure": {"origin_choice": 2, "cell": {"a": 11.191}, "sites": [["Ti", "16c", 0, 0, 0], ["Ti", "48f", 0.438, 0.125, 0.125], ["Co", "32e", 0.215, 0.215, 0.215]], "relaxed_in": "r²SCAN", "starting_structure": "a calculated one from the Materials Project"}, "ground_state": {"method": "r²SCAN", "program": "our DFT code", "energy_above_hull_meV_per_atom": 65, "magnetic_order": "antiferromagnetic"}, "notes_on_the_results": {"notes": ["Those differ slightly, which adds to the error of any difference between the runs, and can by itself fail a check.", "The imaginary modes weren't calculated again with more k-points, although too few can make one where the bands are steep.", "There are imaginary modes at 3 of the 3 wavevectors that were calculated. The lowest calculated mode is 57i cm⁻¹ at Γ. It has 72% of its kinetic energy on Co and 28% on Ti. So in r²SCAN the crystal would distort at 0 K, but that functional can invent such a mode in a magnetic metal. In our test it gave a stable ferromagnet (hcp Co) a mode of about 250i cm⁻¹ in two codes, where PBEsol has a real one at 266 cm⁻¹.", "The sums over the modes don't count as values, since they need every mode to be real. With every imaginary mode, which is 1.4% of all, taken as a real one of the same size, the sums over the zone give a mean frequency of 182 cm⁻¹, a zero-point energy of 33.8 meV per atom, and at 298 K an entropy of 31.8 and a heat capacity of 23.2 J/(K·mol of atoms).", "The forces are those of its calculated antiferromagnetic order at 0 K.", "The remaining notes are on the crystal's structure and ground state.", "Another structure of this formula, one built by analogy with a form of Ti₂Rh, in space group I4/mmm, lies 51 meV per atom below the crystal.", "DFT often gives a metal weak moments that the real one lacks, so this one's may not be real."]}, "run_times": {"this_property": ["Our DFT code, r²SCAN single point (24 atoms, 8×8×8 k-mesh, spin-polarised): 79 s on 16 vCPUs (AMD EPYC).", "Our DFT code, r²SCAN single point, 6 runs (24 atoms, 8×8×8 k-mesh, spin-polarised): 46 to 56 min each on 16 vCPUs (AMD EPYC), summing to 5.1 h.", "Our DFT code, r²SCAN single point, 15 runs (48 atoms, 256 k-points, spin-polarised): 97 min to 2.4 h each on 32 vCPUs (AMD EPYC), summing to 30 h.", "phonopy, phonon spectrum and thermal properties from given force constants (24 atoms): 3 s on 4 vCPUs (AMD EPYC).", "phonopy, phonon density of states from given force constants (24 atoms): 3 s on 4 vCPUs (AMD EPYC).", "phonopy, phonon dispersion from given force constants (24 atoms): 3 s on 4 vCPUs (AMD EPYC).", "Together these used 1050 vCPU-hours."]}}